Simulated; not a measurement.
{"molecule": "CH3CCl3", "what": "The cross section and rate for the ionisation of 1,1,1-trichloroethane by electrons, with its polarisability, in the gas", "formula": "C2H3Cl3", "smiles": "CC(Cl)(Cl)Cl", "about": "Each species is calculated as one molecule in vacuum, in its lowest form found. Molecules are chosen to fill series, and some have never been made.", "series": ["The ions of chloroethanes, in the gas"], "method": {"structure": "The lowest form found of the neutral, a singlet, from starts that the learned potential OrbMol-v2 proposed. It was relaxed in ωB97X-D3(BJ), in PySCF.", "cross_section": "The binary-encounter-Bethe (BEB) model of Kim and Rudd (Phys. Rev. A 50, 3954), a formula with no fitted constant, on the binding and kinetic energies of Hartree–Fock orbitals from PySCF 2.15.1. Those are in def2-TZVP. The level with the largest share (94%) of the orbital that ωB97X-D3(BJ)'s ion lacks is moved to ωB97M-V's vertical ionisation energy, as is any that lies above that, and the others keep Hartree–Fock's energies, which are often too deep. The rates depend strongly on those levels, so they're rougher than the peak. It's the total over all the ions that a collision gives, but leaves out excitation followed by autoionisation. Orbitals of like energies are listed together. Atoms beyond Ne have that basis uncontracted, and SBKJC core potentials, after Huo and Kim (Chem. Phys. Lett. 319, 576). Ionisation from those cores is left out.", "on_G₀W₀'s_levels": "The same sum, on ωB97X-D3(BJ)'s orbitals in that basis, with their binding energies from PySCF's G₀W₀ (density-fitted, by analytic continuation), and with no level moved. Each estimates a band of the photoelectron spectrum, without spin–orbit coupling, though beyond about 20 eV a real band often breaks up into satellites. Levels that DFT puts deeper than 40 eV only keep DFT's energies, and are marked so. A level's make-up is Löwdin's, in the free atoms' orbitals.", "dipole_and_polarisability": "ωB97M-V without its VV10 term, in PySCF, with all electrons in x2c-TZVPPall and diffuse functions. The polarisability is the electronic part alone, from the dipole in small static fields."}, "checks_against_measurements": ["On 13 measured peak cross sections of main-group molecules (etchants, CO2 and halides of Si, Ga, Ge and Sn), BEB on Hartree–Fock's levels is off by a mean of 1.54 Å² (20.6%), and it misses the limits that were set beforehand (20% in values, 50% in their differences, and 85% of those with the right sign). Its mean signed error is -9.8%, and its largest is 3.71 Å². Its differences between related molecules are 38% off, and 10 of the 11 that are clearly not zero have the right sign. On those 13, BEB on G₀W₀'s levels is off by 22.7%, and misses the limits too. On 7 more (alcohols, oxides of nitrogen and C2H2), which are too few to judge, the two are off by 12.5% and 20.6%, or 16.1% and 19.5% with a rough value for SiMe4.", "The rates, and the cross sections away from the peak, aren't checked.", "On 240 measured photoelectron bands up to 20 eV, of 50 small closed-shell molecules with no metal (matched in order), G₀W₀ is off by a mean of 0.24 eV (1.6%) and at most 1.0 eV, which passes the limit of 3% that was set beforehand. On 58 measured first bands of closed shells, many with heavy atoms, G₀W₀ is off by a mean of 0.15 eV (1.3%) and at most 0.5 eV, which passes the limit of 3% that was set beforehand. Radicals' aren't checked.", "On 16 measured polarisabilities (of hydrides, halides, three metallocenes and OsO4), ωB97M-V is off by a mean of 0.31 Å³ (3.6%), which passes the limit of 6% that was set beforehand, as do its trends. Its mean signed error is -2.2%, and its largest is 0.93 Å³. Its differences between related molecules are 11% off, and 23 of the 23 that are clearly not zero have the right sign."], "vertical_ionisation_energy_eV": {"ωB97M-V": 11.14, "PBE0-D3(BJ)": 10.79, "r²SCAN-D4": 10.55, "B2GP-PLYP-D3(BJ)": 11.02, "CCSD(T)": 11.24}, "Hartree–Fock_orbitals_[binding_eV,kinetic_eV,electrons]": [[12.0, 26.4, 2, "moved to the ionisation energy"], [12.5, 26.9, 6], [13.5, 24.6, 4], [15.3, 27.0, 4], [17.2, 28.6, 2], [17.9, 24.7, 4], [21.8, 32.1, 2], [27.6, 32.6, 2], [30.1, 16.1, 4], [34.0, 21.6, 2], [308.8, 436.1, 4]], "BEB_cross_section_Å²": {"12 eV": 0.097, "15 eV": 1.32, "20 eV": 4.32, "30 eV": 8.8, "50 eV": 12.6, "70 eV": 13.4, "100 eV": 13.0, "200 eV": 10.3, "500 eV": 5.94, "1000 eV": 3.58}, "its_peak": {"eV": 74, "Å²": 13.4}, "BEB_rate_coefficient_for_Maxwellian_electrons_m³_per_s": {"kT = 2 eV": {"value": 1.8e-16, "with_the_methods'_highest_and_lowest_ionisation_energies": [1.7e-16, 2e-16]}, "kT = 3 eV": {"value": 1.9e-15, "with_the_methods'_highest_and_lowest_ionisation_energies": [1.9e-15, 2e-15]}, "kT = 5 eV": {"value": 1.5e-14, "with_the_methods'_highest_and_lowest_ionisation_energies": [1.5e-14, 1.5e-14]}, "kT = 10 eV": {"value": 8.6e-14, "with_the_methods'_highest_and_lowest_ionisation_energies": [8.6e-14, 8.8e-14]}}, "on_G₀W₀'s_levels": {"G₀W₀_levels_[binding_eV,kinetic_eV,electrons,make-up]": [[11.3, 26.7, 2, "100% Cl 3p"], [11.8, 27.2, 6, "93% Cl 3p"], [12.7, 24.5, 4, "94% Cl 3p"], [14.5, 27.5, 4, "42% C 2p, 31% Cl 3p"], [15.9, 29.3, 2, "56% C 2p, 29% Cl 3p"], [16.7, 25.3, 4, "39% C 2p, 38% Cl 3p"], [19.8, 32.6, 2, "28% Cl 3p, 27% Cl 3s"], [24.2, 33.4, 2, "40% C 2s, 21% H 1s"], [25.4, 16.3, 4, "79% Cl 3s, 20% C 2p"], [29.1, 22.3, 2, "47% Cl 3s, 36% C 2s"], [282.5, 435.7, 4, "100% C 1s", "DFT's"]], "BEB_cross_section_Å²": {"12 eV": 0.135, "15 eV": 1.8, "20 eV": 5.27, "30 eV": 10.2, "50 eV": 14.3, "70 eV": 15.0, "100 eV": 14.5, "200 eV": 11.2, "500 eV": 6.46, "1000 eV": 3.88}, "its_peak": {"eV": 71, "Å²": 15.0}, "BEB_rate_coefficient_for_Maxwellian_electrons_m³_per_s": {"kT = 2 eV": 2.4e-16, "kT = 3 eV": 2.4e-15, "kT = 5 eV": 1.8e-14, "kT = 10 eV": 1e-13}, "agreement": "Its first level, at 11.35 eV, is 2% above ωB97M-V's vertical ionisation energy without its spin–orbit shift. Its peak is 12% above that on Hartree–Fock's levels, and its rate at kT = 3 eV is 28% above theirs."}, "in_ωB97M-V": {"dipole_moment_D": 1.74, "mean_polarisability_Å³": 10.2}, "atoms_in_ωB97X-D3(BJ)_Å": "C 0.000 0.000 0.000; C -1.510 0.024 -0.114; Cl -2.075 -1.404 -0.999; Cl -2.032 1.479 -0.981; Cl -2.245 0.025 1.499; H 0.306 -0.900 0.533; H 0.332 0.882 0.548; H 0.435 0.002 -0.999", "run_times": ["ωB97X-D3(BJ) relaxations of a neutral species, with its vibrations, and its single points in four functionals and with spin–orbit coupling, and its ions at that structure, its Hartree–Fock orbitals and its dipole in small fields, in PySCF (8 atoms): 430 s on 4 vCPUs (AMD EPYC).", "ωB97X-D3(BJ) single points of a neutral and its cation, with the neutral's Hartree–Fock orbitals and G0W0 levels, in PySCF (8 atoms): 51 s on 4 vCPUs (AMD EPYC)."]}